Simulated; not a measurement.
{"formula": "LaFeNiP2", "space_group": "I-4m2", "property": "magnetic ground state among collinear orders", "method": {"name": "r²SCAN", "program": "dft", "known_error": "On metals of V to Ni other than oxides and halides in our tests, it told rightly whether a magnet has a net moment or is an antiferromagnet in 82 of 96, made strong magnets' net moments 14% too large on average, and gave moments to 13 of 22 that have no magnetic order. Its competing phases and elements may have used any of our builds. Put on one zero, their energies agreed within 0.13 meV per atom in nine of ten, but about one magnetic run in fifty ended in another state."}, "notes": ["The moments are spins alone, and a site's is that within a sphere whose radius is about 0.4 of its atom's shortest bond.", "Plain r²SCAN's moments in the antiferromagnetic metals that we tested were about right where the measured ones are large, but 1 to 2 μB too high where those are about 2 μB or less. Plain r²SCAN also gives moments, small or large, to many metals that have no magnetic order."], "caution": "Some of these results are doubtful; see the notes after them.", "values": {"magnetic_order": "antiferromagnetic", "kind_of_order_is_decided_in_this_method": true, "net_moment_μB_per_formula_unit": 0.0, "site_moments_μB": {"Fe": [2.27, -2.27]}, "list_of_orders": [{"order": "the ground state's order (spins opposed in all of the Fe–Fe pairs at 3.88 Å and half at 6.06 Å)", "energy_meV_per_magnetic_atom": -145}, {"order": "spins opposed in half of the Fe–Fe pairs at 3.88 Å and half at 6.06 Å", "energy_meV_per_magnetic_atom": -9.0}, {"order": "parallel spins", "energy_meV_per_magnetic_atom": 0}, {"order": "spins opposed in none of the Fe–Fe pairs at 3.88 Å and all at 6.06 Å", "energy_meV_per_magnetic_atom": 11.7}]}, "structure": {"cell": {"a": 3.853, "c": 11.108}, "sites": [["La", "2a", 0, 0, 0], ["Fe", "2c", 0, 0.5, 0.25], ["Ni", "2d", 0, 0.5, 0.75], ["P", "4e", 0, 0, 0.3546]], "relaxed_in": "r²SCAN", "starting_structure": "a calculated one from the Alexandria database"}, "ground_state": {"method": "r²SCAN", "program": "dft", "energy_above_hull_meV_per_atom": 0}, "notes_on_the_results": {"notes": ["By their coarse meshes of k-points, the list's energies can be several meV off.", "Spins are opposed in all of the Fe–Fe pairs at 3.85 Å and in none at 5.45 Å. The spins form alternating (110) layers, 2.7 Å apart.", "This is the lowest state found from nine collinear starts. The list's distances and energies, per Fe, are from rougher runs with fewer k-points, on the structure relaxed from parallel spins. With the two compared states relaxed and with the full k-points, this state lies 161 meV per Fe below parallel spins. The list leaves out the state without moments, which lies at +421."]}}